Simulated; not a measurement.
{"formula": "SrPd3Sn", "space_group": "Imma", "property": "optical response and colour of a metal", "method": {"name": "r²SCAN", "program": "dft", "known_error": "In our tests on 21 metals, its reflectance near 633 nm missed the measured one by 4 percentage points in the median, but by 19 to 28 in copper, TiN and AuAl₂, and in an earlier test by 38 in VN."}, "notes": ["The spectrum is that of independent particles, without local fields or spin–orbit coupling. The free electrons' damping isn't calculated, but taken as 0.1 eV. The transitions between bands are smeared by 0.1 eV, and their lifetimes, which would smooth peaks and dips, are left out.", "A reflectance is a flat surface's at normal incidence, and the colour is that of its mirror reflection in daylight. They and ε are means over polarisations. The film is free-standing and has that mean ε, and the sunlight is AM1.5G. The sphere is far smaller than the wavelength, and a value for a range is a mean over photon energy. The dip is the lowest clear local minimum from 390 to 750 nm, and its place is only rough.", "The lowest plasmon is taken as the first energy at which ε₁ rises through zero with an ε₂ under 2, or under 5 if that zero is sharp."], "values": {"unscreened_plasma_energy_of_free_electrons_eV": 3.7, "least_unscreened_plasma_energy_over_polarisations_eV": 3.51, "polarisation_of_plasmon_and_onset": "none, as they are those of the mean ε", "lowest_plasmon_eV": null, "interband_onset_eV": null, "reflectance_percent": {"450 nm": 54, "550 nm": 52, "633 nm": 48, "650 nm": 49}, "permittivity_at_633_nm": {"ε1": 0.44, "ε2": 15}, "dip_in_reflectance": {"wavelength_nm": 620, "reflectance_percent": 48}, "interband_ε2": {"0.5 eV": 46, "0.75 eV": 34, "1 eV": 20, "1.25 eV": 17, "1.5 eV": 19, "2 eV": 15, "3 eV": 9.8, "5 eV": 4.2}, "colour_CIELAB": {"L*": 77, "a*": -3, "b*": -2, "C*": 4}, "sunlight_absorbed_by_an_opaque_piece_percent": 44, "daylight_through_a_10_nm_film_percent": 27, "width_of_hyperbolic_range_eV": 0.0, "absorption_of_a_small_sphere_in_water_um2_per_um3": {"400 to 700 nm": 20, "700 to 1350 nm": 7.6}, "mean_interband_ε2_from_800_to_2500_nm": 26}, "structure": {"cell": {"a": 5.605, "b": 9.154, "c": 8.874}, "sites": [["Sr", "4e", 0, 0.25, 0.4613], ["Pd", "4e", 0, 0.25, 0.8474], ["Pd", "8g", 0.25, 0.5125, 0.25], ["Sn", "4a", 0, 0, 0]], "relaxed_in": "r²SCAN", "starting_structure": "a guess, made by putting other elements into a known structure and scaling its cell"}, "ground_state": {"method": "r²SCAN", "program": "dft", "energy_above_hull_meV_per_atom": 72, "magnetic_order": "none"}, "notes_on_the_results": {"notes": ["The free electrons' plasma energy is 3.70 eV (3.7 along a, 3.5 along b and 3.9 along c). The mean ε₁ first rises through zero at 1.92 eV, but with an ε₂ of 15 that is too damped to count as a plasmon. The mean ε has no plasmon up to 24 eV.", "The mean ε₂ of the transitions between bands is already over 1 at 0.3 eV, the lowest energy that is looked at, so no onset is given.", "At 633 nm, by axis, ε is 0.09 + 13i along a, 1.4 + 16i along b and −0.16 + 15i along c. Depending on the polarisation, it reflects 47% along a, 49% along b and 49% along c, a contrast of 2 points.", "The absorption of a small sphere of it in water has no strong, clear peak between 0.5 and 5 eV, but rises to 83 μm² per μm³ by 5 eV. The sphere's plasmon needs ε₁ near −3.5 and a small ε₂.", "From 5.59 eV to 7.36 eV, ε₁ is negative for one polarisation and positive for another, and that is the widest of several such stretches. But to count as hyperbolic it has to be larger in size than ε₂ in both, and no such range is 0.05 eV wide. Within that stretch it comes nearest at 6.52 eV, where ε is 0.68 + 2.9i along a, 0.69 + 2.7i along b and −0.77 + 2.8i along c."]}, "run_times": {"this_property": ["r²SCAN single point with independent-particle optics (10 atoms, 288 k-points, 144-point k-mesh for the optics, 184 bands, k·p interpolation between the k-points): 2.7 min on 4 vCPUs (AMD EPYC)."]}}